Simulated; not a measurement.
{"formula": "Eu2O2(SO4)", "space_group": "C2/c", "property": "magnetic ordering temperature, exchange couplings and magnons", "method": {"name": "r²SCAN+U (U = 5.4 eV on Eu) linear response, with a classical Monte Carlo", "program": "The DFT code and UppASD 6.0.2", "known_error": "Our tests had too few crystals with such spins to give its error."}, "notes": ["These values belong to the calculated collinear order, which may well not be the real one, and another order would have others.", "The spins are turned slightly, with all the electrons free to relax, and the energy is mapped on E = −Σ J e·e over pairs of unit vectors, so a positive J favours parallel spins.", "The response is on a k-mesh of 108 points, with 192 empty bands and a smearing of 0.05 eV.", "The Curie–Weiss temperature is much rougher than an ordering temperature, and can have the wrong sign where couplings compete.", "The remaining notes are on the crystal's structure and ground state.", "r²SCAN can make the volume of a compound of divalent Eu 5% too small. It also binds trivalent Eu too weakly, by about 0.6 eV for each Eu atom beyond its usual error, in our test against measurement.", "r²SCAN can choose the wrong magnetic order in a metal."], "caution": "Some of these results are doubtful; see the notes after them.", "structure": {"cell": {"a": 13.846, "b": 4.181, "c": 8.109, "beta": 107.41}, "sites": [["Eu", "8f", 0.1682, 0.0098, 0.0835], ["S", "4e", 0, 0.4477, 0.25], ["O", "8f", 0.0008, 0.2378, 0.3984], ["O", "8f", 0.0921, 0.3543, 0.7955], ["O", "8f", 0.2459, 0.4813, 0.6229]], "relaxed_in": "r²SCAN", "starting_structure": "a measured one from the Crystallography Open Database"}, "values": {"curie_temperature_K": null}, "ground_state": {"method": "r²SCAN", "program": "dft", "energy_above_hull_meV_per_atom": 0, "magnetic_order": "ferromagnetic", "kind_of_order_is_decided_in_this_method": false}, "notes_on_the_results": {"notes": ["None of the figures below is given as a value, since its Eu has the moment of the trivalent ion, whose real orbital moment cancels its spin, so that the real crystal may lack the model's spins on Eu.", "In this calculation it is an insulator. Its spins are Eu 6.00 μB, with what they induce around them.", "The chief couplings in meV, each with the first atom's number of such neighbours: Eu–Eu +0.29 (1 at 3.58 Å), +0.18 (2 at 3.62 Å), +0.10 (1 at 3.68 Å), −0.14 (2 at 4.06 Å), −0.37 (2 at 4.18 Å), +0.09 (1 at 4.45 Å).", "All of one atom's couplings add up to: Eu −0.17 meV. The model fades them out between 7 and 14 Å, and each sum is of the faded ones, though the chief couplings are given whole.", "Cooled in UppASD, the model ends in a spiral or canted state, 0.66 meV per spin below this order. In that state the Eu–Eu pairs at 4.06 Å that are parallel in this order have a mean cosine of −0.81, and the Eu–Eu pairs at 4.18 Å that are parallel in this order have a mean cosine of −1.00.", "In a classical Monte Carlo (UppASD) the cooled state orders at 2.2 K, against 4.4 K in mean field. That state isn't the collinear order that was calculated. Couplings from small turns may not hold so far from the calculated order, so they suggest only that turning some spins would lower it. The Curie–Weiss temperature is −0.64 K.", "In our tests this response put near neighbours' couplings up to about 4 meV too far in favour of the order that it started from. With couplings as weak as these, that can decide whether the order is stable, and raise its temperature and its magnons' energies and speeds.", "The remaining notes are on the crystal's structure and ground state.", "Its Eu has a moment of about 6 μB, which marks it as trivalent, or nearly so. The real trivalent ion has no moment in its ground state, since its orbital moment, which is left out here, cancels its spin. r²SCAN also puts its one empty majority-spin 4f level at or just above the Fermi level, which closes any real gap or makes it far too narrow.", "The magnetic order is undecided, since the lowest states are too close to rank with confidence.", "r²SCAN puts europium's filled 4f states too high, which often closes a gap, and then makes its magnetic order unreliable. In that functional the crystal's electrons nearly fill whole bands, so the real one may well be a semiconductor."]}, "run_times": {"this_property": ["r²SCAN+U single point (18 atoms, 80 k-points, spin-polarised, light settings): 12 s on 16 vCPUs (AMD EPYC).", "r²SCAN+U single point with exchange couplings (18 atoms, 108 k-points, spin-polarised): 7.0 min on 16 vCPUs (AMD EPYC).", "UppASD, classical Heisenberg Monte Carlo temperature scan with the model's ground state (4 spins and 424 couplings per cell, supercells of some thousands of spins): 20 s on 16 vCPUs (Intel Xeon).", "Together these used 2.0 vCPU-hours."]}}